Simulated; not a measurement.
{"formula": "Sr5Ca3Mn5Ti3O24", "space_group": "P1", "property": "refractive index and optical absorption", "method": {"name": "r²SCAN+U by independent particles, moved to HSE06's gap, without excitons, local fields, phonons or spin–orbit coupling", "program": "dft", "known_error": "We have no test on magnets, and in our tests on 54 other crystals with direct gaps over 1.2 eV, it missed the refractive index measured below the gap by 3% on average."}, "notes": ["The onsets share the error of HSE06's gap. In our tests on 44 magnetic insulators of 3d metals, HSE06 missed the measured gap, mostly an edge of absorption, by 0.7 eV on average, and was usually too wide.", "The remaining notes are on the crystal's structure and ground state.", "In our tests on oxides, the gap in r²SCAN with a U missed measured ones by 0.5 eV on average, and was about as often too wide as too narrow.", "r²SCAN+U can choose the wrong magnetic order, or give one to a crystal that really has none."], "caution": "Some of these results are doubtful; see the notes after them.", "values": {"refractive_index_at_long_wavelengths": 2.44, "electronic_permittivity": 5.95, "refractive_index_at_589_nm": 2.69, "refractive_index_at_589_nm_by_polarisation": {"nearly perpendicular to the bc plane": 2.63, "nearly perpendicular to the ac plane": 2.71, "at 5° from c": 2.73}, "birefringence_at_long_wavelengths": 0.031, "birefringence_at_589_nm": 0.096, "abbe_number": null, "onset_of_direct_absorption_at_1_per_μm_eV": 2.35, "onset_above_band_gap_eV": 0.28, "onset_of_direct_absorption_at_10_per_μm_eV": 2.79, "direct_absorption_at_589_nm_per_μm": 0.012, "efficiency_of_an_ideal_solar_cell_0.5_μm_thick_by_direct_absorption_percent": 14.2}, "structure": {"cell": {"a": 7.64, "b": 7.618, "c": 7.624, "alpha": 89.99, "beta": 90.2, "gamma": 90.01}, "sites": [["Sr", "1a", 0, 0, 0], ["Sr", "1a", -0.004, 1.0007, 0.5004], ["Sr", "1a", 0.4972, 0.4964, 0.0099], ["Sr", "1a", 0.4893, -0.0006, 0.5005], ["Sr", "1a", 0.4872, -0.0002, 0.0029], ["Ca", "1a", 0.0123, 0.4976, 0.5101], ["Ca", "1a", 0.0128, 0.4966, 1.0187], ["Ca", "1a", 0.4984, 0.4953, 0.5092], ["Mn", "1a", 0.2476, 0.2514, 0.2565], ["Mn", "1a", 0.2478, 0.7449, 0.2565], ["Mn", "1a", 0.2471, 0.745, 0.7543], ["Mn", "1a", 0.247, 0.2517, 0.7543], ["Mn", "1a", 0.7483, 0.2508, 0.2563], ["Ti", "1a", 0.7502, 0.2517, 0.7533], ["Ti", "1a", 0.7482, 0.7446, 0.2571], ["Ti", "1a", 0.7502, 0.7452, 0.7539], ["O", "1a", 0.0024, 0.2376, 0.7387], ["O", "1a", 0.0035, 0.7228, 0.2767], ["O", "1a", 0.0029, 0.7599, 0.7329], ["O", "1a", 0.2201, 0.4983, 0.7754], ["O", "1a", 0.2258, 0.759, 0.0057], ["O", "1a", 0.2291, -0.0007, 0.2712], ["O", "1a", 0.2639, 0.2767, 0.5051], ["O", "1a", 0.231, 0.2377, 0.006], ["O", "1a", 0.2612, -0.0011, 0.7395], ["O", "1a", 0.2708, 0.72, 0.5053], ["O", "1a", 0.2653, 0.4981, 0.2375], ["O", "1a", 0.4924, 0.2677, 0.7636], ["O", "1a", 0.4927, 0.7297, 0.7692], ["O", "1a", 0.4931, 0.7634, 0.2375], ["O", "1a", 0.4962, 0.2314, 0.2409], ["O", "1a", 0.7242, 0.4942, 0.292], ["O", "1a", 0.7322, 0.7785, 0.5032], ["O", "1a", 0.7358, -0.001, 0.7829], ["O", "1a", 0.7664, 0.2857, 0.0081], ["O", "1a", 0.7355, 0.2178, 0.4996], ["O", "1a", 0.7712, 0.7112, 0.0046], ["O", "1a", 0.7655, 0.0029, 0.2257], ["O", "1a", 0.7599, 0.4981, 0.711], ["O", "1a", 0.999, 0.2788, 0.2735]], "relaxed_in": "r²SCAN+U (U = 1.7 eV on Mn and 1.4 eV on Ti)", "starting_structure": "a calculated one from the Alexandria database"}, "ground_state": {"method": "r²SCAN+U", "program": "dft", "energy_above_hull_meV_per_atom": 31, "magnetic_order": "ferrimagnetic", "kind_of_order_is_decided_in_this_method": false}, "notes_on_the_results": {"notes": ["Every transition is moved up by 1.04 eV, which makes the least direct gap 2.07 eV, as in HSE06. That is also its band gap.", "The transition across r²SCAN+U's least direct gap, at Γ, is forbidden or nearly so: its Kane energy 2|p|²/m is under 0.01 eV. The first transition at that point whose mean Kane energy is 1 eV or more lies 0.31 eV higher.", "Some polarisation reaches 1 per μm at 2.31 eV, and at 2.52 eV all of them do, a spread of 0.21 eV. The first polarisation lies nearly perpendicular to the ab plane and the last along a, 87° apart.", "Up to 9 eV, the mean ε₂, smoothed by 0.1 eV, has peaks of 4.6 at 3.2 eV and 7.2 at 5.1 eV.", "Light of 589 nm lies above the direct gap, so the index there is the real part of a complex one, which we haven't tested and which can change fast with the wavelength. The mean index rises by 0.2987 from 656 to 486 nm, for an Abbe number of 5.7, which doesn't count, since the crystal absorbs at or near those wavelengths.", "Sunlight (AM1.5G) offers 13.1 mA/cm² above the band gap of 2.07 eV, of which a film 500 nm thick on a mirror, with no reflection at its front, absorbs 8.8. With only the radiative loss of a perfect absorber with that gap, a film's efficiency would be 14.2%. That is as uncertain as the absorption near the edge.", "The shift exceeds the gap that it corrects, so the strength of the absorption near the edge is uncertain. Where that absorption is strong, the index is uncertain too, even at long wavelengths. In a magnet one shift for all transitions is crude, and those within an ion's own shell, which colour many such crystals, are missing.", "The remaining notes are on the crystal's structure and ground state.", "The crystal's relaxation moved far from the starting structure.", "The magnetic order is undecided, since the lowest states are too close to rank with confidence."]}, "run_times": {"this_property": ["HSE06 single point (40 atoms, 16 k-points, spin-polarised): 1.9 min on 16 vCPUs (AMD EPYC).", "r²SCAN+U single point with independent-particle optics (40 atoms, 96 k-points, 48-point k-mesh for the optics, 352 bands, k·p interpolation between the k-points, spin-polarised): 5.7 min on 16 vCPUs (AMD EPYC).", "r²SCAN+U single point with independent-particle optics (40 atoms, 96 k-points, 1 k-point for the optics, 129 empty bands, spin-polarised): 6.2 min on 16 vCPUs (AMD EPYC).", "Together these used 3.6 vCPU-hours."]}}